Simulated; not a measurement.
{"formula": "Sc2Ni2Ge", "space_group": "C2/c", "property": "plasma frequency and Fermi velocity", "method": {"name": "r²SCAN", "program": "The DFT code and BoltzTraP2 26.3.1", "known_error": "In our tests on 28 metals, its plasma frequencies missed the measured ones by 13% in the median and were mostly too high, most of all in the magnets Fe and FeSn, at 1.7 and 2.6 times the measured."}, "notes": ["BoltzTraP2 interpolated the bands from 2823 irreducible k-points. The sums over the Fermi surface are at 300 K, without spin–orbit coupling. The plasma frequency is Drude's, unscreened. All electrons are taken to have one mean free path λ, which isn't calculated. Correlations that make electrons heavier are left out."], "structure": {"cell": {"a": 8.767, "b": 5.07, "c": 7.252, "beta": 104.62}, "sites": [["Sc", "8f", 0.1511, 0.1461, 0.1505], ["Ni", "8f", 0.1332, 0.3651, 0.4974], ["Ge", "4e", 0, 0.6667, 0.25]], "relaxed_in": "r²SCAN", "starting_structure": "a calculated one from the Alexandria database"}, "values": {"plasma_frequency_eV": 2.73, "rms_fermi_velocity_1e5_m_per_s": 2.73, "resistivity_times_mean_free_path_1e-16_ohm_m2": 19.6, "lowest_plasma_frequency_eV": 2.29, "highest_plasma_frequency_eV": 2.97, "resistivity_times_mean_free_path_along_best_axis_1e-16_ohm_m2": 16.9, "resistivity_times_mean_free_path_along_worst_axis_1e-16_ohm_m2": 26.5}, "ground_state": {"method": "r²SCAN", "program": "dft", "energy_above_hull_meV_per_atom": 45, "magnetic_order": "none"}, "notes_on_the_results": {"notes": ["The plasma frequency is 2.97 eV at 4° from the normal to the ab plane, 2.89 along b and 2.29 at 4° from a, with a root mean square of 2.73. On their own k-mesh, these sums have 0.60 states per eV and atom at the Fermi level.", "The resistivity times λ is 16.9 × 10⁻¹⁶ Ω m² at 11° from the normal to the ab plane, 17.8 along b and 26.5 at 11° from a, with a harmonic mean of 19.6."]}, "run_times": {"this_property": ["r²SCAN single point with band energies, 9 runs (10 atoms, 300 k-points): from 13 s (bands at 140 k-points) to 29 s (bands at 941 k-points) on 16 vCPUs (AMD EPYC), summing to 3.0 min.", "BoltzTraP2, band interpolation and Boltzmann transport, 4 runs (10 atoms, 7 bands): from 3 s (140 irreducible k-points) to 42 s (2,823 irreducible k-points) on 4 vCPUs (AMD EPYC), summing to 54 s.", "Together these used 52 vCPU-minutes."]}}